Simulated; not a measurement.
{"title": "Electromigration: the electrons' wind on dissolved Co as it jumps into a vacancy of Ag", "method": "Plane-wave PAW DFT, at 570 eV with a Fermi–Dirac smearing of 0.1 eV and no spin–orbit coupling, in a cell of 64 sites at the cold lattice. r²SCAN relaxed this named jump's ends, from shaken starts, and its path, by a nudged elastic band of five images, and searched its start and top for lower electronic states. Other routes through the crystal weren't searched here. On a spline through that band, and with no further relaxation, 19 images (half of them by symmetry) gave self-consistent Hamiltonians on 5×5×5 k-points, which the program projected on s, p and d orbitals on 2×2×2. The highest energy is that of a parabola through the top three. The wind is from our own script, and not from that program. It sets each Hamiltonian into the infinite crystal, solves for the scattered waves at the Fermi level (broadened by 0.06 eV) to all orders, fills them as a current would with one relaxation time for all, in both spins, and sums their work on the atom and its yielding neighbours. Between images it interpolates the Hamiltonians by a cubic, and takes more points of that wherever the force peaks. PBEsol and RPBE take the same path, scaled to each one's own volume of the crystal, and start from the same spin state. In r²SCAN, PBEsol and RPBE we ran the images again and followed the atom's d shell. A search for lower states, which alone had fewer k-points, gave a further start at the first image and the middle one. Wherever an orbital's filling changed by over 0.2 between two images, or the shell's moment by over 0.5 μB, each one's state started a run at the other, and images were added between them unless both states lasted. The lowest state found is taken at each place, to within 2 meV. Each state has its own cubic, and a switch runs along a straight line between two Hamiltonians. This is a jump in the bulk, whereas atoms in a thin line mostly move along its boundaries and faces.", "our tests": "From cells of 64 sites to ones of 108 or 125, r²SCAN's K changed by 1 to 11% for the own atoms of Al, Cu and Mo, by 9 µΩ·cm (over half of a value near zero) for Rh's, and by 40% for Ni in NiAl. From about 100 sites to twice as many, it changed by 7% for that jump and by 4% for one of Al in CuAl2. Twice as many images changed it by 2% or less for Mn in Cu and Nb in Al3Nb, by 3 and 12 µΩ·cm (17% and nearly all, of values near zero) for Ir in IrAl and Rh in RhSi, and by 6 to 48% for Co in Cu, Rh, Ir, W and Co2Si, whose electronic state seems to switch on the way. A band of 11 images changed it by at most 5% in five crooked jumps, and twice the broadening raised Mo's by 11%. On unrelaxed jumps in PBEsol, a rough second route through the program's own linear response gave the force at the top within about 15% in Cu and Al and 35% in Mo. The single relaxation time is untested, and matters most where electrons and holes nearly cancel.", "lab check": "This method missed its lab check. Against 14 firmly measured effective charges times resistivities, nearly all in noble or simple metals, the main method had the wrong sign in 1 (sodium, whose cold cell distorted), and erred by a factor of 1.7 on average, with a wrong sign counted as tenfold. Against 14 less certain ones it had the wrong sign in 4, and the factor was 3.3. In transition metals its sign was wrong in 3 of 4. Most measurements include the direct force, and laboratories differ severalfold. We found none for Ru, Mo, Rh, Ir, W or a compound.", "host": {"formula": "Ag", "structure": "fcc", "space group": "Fm-3m (225)", "a, b and c in r²SCAN, Å": [4.105, 4.105, 4.105]}, "jump": {"sites": "from the Ag site to another", "length, Å": 2.9, "in units of a, b and c": [0.0, 0.5, 0.5]}, "result": {"about": "K is the current's work over the whole jump, divided by the jump's length, the charge e and the current density. It's negative where the atom is pushed along the electrons' flow, towards the anode, and K over the metal's resistivity is the wind's part of this jump's effective charge Z*. The field's direct force isn't in it. An element's measured Z* combines all the jumps that carry it through the crystal, and a solute's also has the flow of vacancies around it.", "the wind's coefficient K, in µΩ·cm, for a current along the jump": {"r²SCAN": -117, "PBEsol": -361, "RPBE": -154}, "K with the Fermi level 0.05 eV lower and higher, in r²SCAN": [-118, -116], "direction": "As calculated, with the current along the jump, the wind pushes it along the electrons' flow in each method, and their range is 116% of their mean. This record's doubts may reach the sign too.", "the size of its mean force at 10 MA/cm², in r²SCAN, eV/µm": 0.12, "the highest energy over the start, with no current, eV": {"r²SCAN": 0.6, "PBEsol": 0.77, "RPBE": 0.56}, "rates": {"about": "The common logarithm of (kT/h) exp(−E/kT), per second, for this jump once the vacancy is there, with the highest energy as E. The prefactor is assumed, so it may be a power of ten or two off. In our tests, larger cells changed such barriers by up to 7%, or by up to about 2.5 powers of ten at 105 °C.", "105 °C": {"r²SCAN": 4.9, "PBEsol": 2.6, "RPBE": 5.4}, "400 °C": {"r²SCAN": 8.7, "PBEsol": 7.4, "RPBE": 9.0}}}, "along the path, in r²SCAN": {"the atom's progress along the jump at each image, Å": [-0.03, 0.11, 0.26, 0.41, 0.57, 0.74, 0.92, 1.1, 1.28, 1.46, 1.64, 1.82, 2.0, 2.18, 2.35, 2.51, 2.66, 2.8, 2.93], "energy at each image, eV": [0.0, 0.02, 0.09, 0.18, 0.29, 0.41, 0.51, 0.56, 0.59, 0.6, 0.59, 0.56, 0.51, 0.41, 0.29, 0.18, 0.09, 0.02, 0.0], "K in each stretch between images, µΩ·cm": [-49, -54, -262, -91, -106, -122, -83, -128, -125, -126, -128, -82, -120, -104, -90, -267, -57, -53], "its nearest atoms in r²SCAN, Å": {"at the start": ["1 Ag at 2.83", "4 Ag at 2.84", "4 Ag at 2.85", "2 Ag at 2.86"], "at the top": ["1 Ag at 2.60", "3 Ag at 2.61", "4 Ag at 3.08"]}, "its moment at each image, μB": [2.0, 2.0, 2.0, 2.0, 2.0, 2.1, 2.1, 2.1, 2.1, 2.1, 2.1, 2.1, 2.1, 2.1, 2.0, 2.0, 2.0, 2.0, 2.0], "the whole defect's resistivity, µΩ·cm per at.%": {"by our script, with Ziman's formula, along the jump": {"at the start": 2.16, "at the middle image": 3.03}, "at the start, as a mean over directions": {"by that formula": 2.16, "by the program's own solver, in r²SCAN": 2.14}}}, "the states of the atom's d shell": {"our tests": "Our tests above were made without following the states. With that, about 30% more images changed r²SCAN's K by at most 2 µΩ·cm (4%) for Co in Cu, Rh, Ir and W. A state that no start or search reaches would still be missed.", "r²SCAN": {"self-consistent runs": 16, "switches in the path's first half": [{"the atom's progress, Å": 0.34, "made": "where the two states' energies cross or tie", "largest change in one orbital's filling (or 0.4 of that in the moment, if more)": 0.86, "its share of K, with its mirror image's, µΩ·cm": -20}, {"the atom's progress, Å": 0.92, "made": "where the two states' energies cross or tie", "largest change in one orbital's filling (or 0.4 of that in the moment, if more)": 0.87, "its share of K, with its mirror image's, µΩ·cm": 5}]}, "PBEsol": {"self-consistent runs": 18, "switches in the path's first half": [{"the atom's progress, Å": 1.0, "made": "where the two states' energies cross or tie", "largest change in one orbital's filling (or 0.4 of that in the moment, if more)": 0.4, "its share of K, with its mirror image's, µΩ·cm": -2}]}, "RPBE": {"self-consistent runs": 16, "switches in the path's first half": [{"the atom's progress, Å": 0.28, "made": "where the two states' energies cross or tie", "largest change in one orbital's filling (or 0.4 of that in the moment, if more)": 0.75, "its share of K, with its mirror image's, µΩ·cm": -20}, {"the atom's progress, Å": 1.0, "made": "where the two states' energies cross or tie", "largest change in one orbital's filling (or 0.4 of that in the moment, if more)": 0.77, "its share of K, with its mirror image's, µΩ·cm": 11}]}}, "doubts": ["Some of these results are doubtful; see the notes after them."], "series": ["The electrons' wind on dissolved Co in conductors for wiring", "The electrons' wind on atoms that jump 2.90 Å into a vacancy of Ag"], "structures, in r²SCAN": {"crystal": {"primitive vectors, Å": [[0.0, 2.0523, 2.0523], [2.0523, 0.0, 2.0523], [2.0523, 2.0523, 0.0]], "atoms, Å": ["Ag 0 0 0"], "supercell, in primitive vectors": [[4, 0, 0], [0, 4, 0], [0, 0, 4]]}, "the jump's two sites, Å": [[0.0, 0.0, 0.0], [0.0, 2.0523, 2.0523]], "the atom and its nearest at the start, from its first site": ["Co 0 -0.022 -0.023", "Ag 1.964 2.019 0.04", "Ag -1.966 2.021 0.037", "Ag 1.967 0.035 2.021", "Ag -1.968 0.036 2.019", "Ag 0 -2.034 -2.033", "Ag -2.027 0.001 -2.028", "Ag 2.027 0.003 -2.026", "Ag 2.027 -2.026 0.002", "Ag -2.028 -2.028 0", "Ag 0.001 2.024 -2.023", "Ag -0.001 -2.023 2.025", "Ag 0.001 0 -4.108", "Ag -0.002 -4.109 0", "Ag -4.089 0.005 0.005", "Ag 4.089 0.008 0.008", "Ag -0.001 0.025 4.089", "Ag 0.001 4.091 0.025"], "the atom and its nearest at the top, from its first site": ["Co 0 1.024 1.026", "Ag 2.164 2.051 0.001", "Ag 2.162 -0.004 2.054", "Ag -2.164 0.001 2.052", "Ag -2.161 2.056 -0.001", "Ag -0.002 -1.911 1.962", "Ag 0.003 1.962 -1.912", "Ag -0.003 0.09 3.964", "Ag 0.002 3.964 0.09", "Ag -2.046 -0.001 -2.011", "Ag -2.049 -2.011 -0.004", "Ag 2.046 2.054 4.063", "Ag 2.049 -0.002 -2.01", "Ag 2.047 -2.013 -0.003", "Ag -2.048 2.055 4.062", "Ag 2.048 4.063 2.056", "Ag -2.046 4.065 2.055", "Ag 0.001 -2.013 -2.013", "Ag -0.001 4.066 4.066"]}, "notes_on_the_results": {"doubts": ["In r²SCAN, PBEsol and RPBE the atom's d shell abruptly changes its filling, so K is rough. The straight line between two Hamiltonians is an assumption, and these runs can't say whether a real atom has such states. ", "The functionals differ widely here. A magnetic defect's scattering depends on how near each puts its spin-split levels to the Fermi level, so the first one's value is no surer than the others'."]}, "run_times": ["r²SCAN relaxation of the perfect crystal (1 atoms): 7 s on 8 vCPUs (AMD EPYC).", "r²SCAN relaxations and nudged elastic band in the DFT code (63 atoms): 18,095 s on 16 vCPUs (Intel Xeon 6975P-C).", "r²SCAN single points along a jump, with their models in local orbitals, in the DFT code (63 atoms): 5,822 s on 16 vCPUs (Intel Xeon).", "r²SCAN single points along a jump, with their models in local orbitals, in the DFT code (63 atoms): 923 s on one H100.", "PBEsol stresses of the perfect crystal, for its volume, in the DFT code (1 atoms): 8 s on 8 vCPUs (AMD EPYC).", "PBEsol single points along a jump, with their models in local orbitals, in the DFT code (63 atoms): 5,355 s on 16 vCPUs (Intel Xeon 6975P-C).", "PBEsol single points along a jump, with their models in local orbitals, in the DFT code (63 atoms): 449 s on one H100.", "RPBE stresses of the perfect crystal, for its volume, in the DFT code (1 atoms): 8 s on 8 vCPUs (AMD EPYC).", "RPBE single points along a jump, with their models in local orbitals, in the DFT code (63 atoms): 4,342 s on 16 vCPUs (Intel Xeon 6975P-C).", "RPBE single points along a jump, with their models in local orbitals, in the DFT code (63 atoms): 427 s on one H100.", "r²SCAN residual resistivity in the DFT code (63 atoms): 843 s on 16 vCPUs (Intel Xeon)."]}